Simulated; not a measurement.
{"formula": "YRh5As2", "space_group": "Immm", "property": "optical response and colour of a metal", "method": {"name": "r²SCAN", "program": "dft", "known_error": "In our tests on 21 metals, its reflectance near 633 nm missed the measured one by 4 percentage points in the median, but by 19 to 28 in copper, TiN and AuAl₂, and in an earlier test by 38 in VN."}, "notes": ["The spectrum is that of independent particles, without local fields or spin–orbit coupling. The free electrons' damping isn't calculated, but taken as 0.1 eV. The transitions between bands are smeared by 0.1 eV, and their lifetimes, which would smooth peaks and dips, are left out.", "A reflectance is a flat surface's at normal incidence, and the colour is that of its mirror reflection in daylight. They and ε are means over polarisations. The film is free-standing and has that mean ε, and the sunlight is AM1.5G. The sphere is far smaller than the wavelength, and a value for a range is a mean over photon energy.", "The lowest plasmon is taken as the first energy at which ε₁ rises through zero with an ε₂ under 2, or under 5 if that zero is sharp. The strongest peak of energy loss can lie far higher. Over 8 eV ε₁ often grazes zero, so the plasmon can be many eV wide, and another zero could have counted. Its energy hasn't been tested against measurement."], "structure": {"cell": {"a": 3.883, "b": 6.942, "c": 9.602}, "sites": [["Y", "2a", 0, 0, 0], ["Rh", "2d", 0.5, 0, 0.5], ["Rh", "8l", 0, 0.1983, 0.3562], ["As", "4j", 0.5, 0, 0.2523]], "relaxed_in": "r²SCAN", "starting_structure": "a calculated one from the Alexandria database"}, "values": {"unscreened_plasma_energy_of_free_electrons_eV": 3.52, "least_unscreened_plasma_energy_over_polarisations_eV": 3.22, "polarisation_of_plasmon_and_onset": "along a", "lowest_plasmon_eV": 15.08, "interband_onset_eV": null, "reflectance_percent": {"450 nm": 56, "550 nm": 57, "633 nm": 57, "650 nm": 58}, "permittivity_at_633_nm": {"ε1": -2.4, "ε2": 23}, "interband_ε2": {"0.5 eV": 45, "0.75 eV": 38, "1 eV": 39, "1.25 eV": 39, "1.5 eV": 33, "2 eV": 23, "3 eV": 13, "5 eV": 7.8}, "plasmonic_quality_−ε1/ε2_at_633_nm": 0.1, "colour_CIELAB": {"L*": 80, "a*": -1, "b*": 1, "C*": 1}, "sunlight_absorbed_by_an_opaque_piece_percent": 40, "daylight_through_a_10_nm_film_percent": 20, "width_of_hyperbolic_range_eV": 0.0, "absorption_of_a_small_sphere_in_water_um2_per_um3": {"400 to 700 nm": 14, "700 to 1350 nm": 4.1}, "mean_interband_ε2_from_800_to_2500_nm": 38}, "ground_state": {"method": "r²SCAN", "program": "dft", "energy_above_hull_meV_per_atom": 35, "magnetic_order": "none"}, "notes_on_the_results": {"notes": ["The free electrons' plasma energy is 3.52 eV (3.9 along a, 3.4 along b and 3.2 along c). The plasmon is given for light polarised along a, where the crystal conducts best. That polarisation's ε₁ first rises through zero at 0.95 eV, but with an ε₂ of 23 that is too damped to count as a plasmon. The lowest zero that is sharp, or has little loss, is the plasmon at 15.08 eV.", "For light polarised along a, the ε₂ of the transitions between bands is already over 1 at 0.3 eV, the lowest energy that is looked at, so no onset is given. A clear window, in which it stays under 1 just above the plasmon, is looked for only where the plasmon lies under 5 eV.", "At 633 nm, by axis, ε is 1.2 + 17i along a, −2.6 + 28i along b and −5.7 + 25i along c. Depending on the polarisation, it reflects 50% along a, 61% along b and 62% along c, a contrast of 12 points.", "The absorption of a small sphere of it in water has no strong, clear peak between 0.5 and 5 eV, but rises to 59 μm² per μm³ by 5 eV. The sphere's plasmon needs ε₁ near −3.5 and a small ε₂.", "From 6.03 eV to 7.20 eV, ε₁ is negative for one polarisation and positive for another, and that is the widest of several such stretches. But to count as hyperbolic it has to be larger in size than ε₂ in both, and no such range is 0.05 eV wide. Within that stretch it comes nearest at 6.72 eV, where ε is −0.11 + 5.5i along a, −1.1 + 5.8i along b and 0.95 + 5.5i along c."]}, "run_times": {"this_property": ["r²SCAN single point with independent-particle optics (8 atoms, 540 k-points, 270-point k-mesh for the optics, 134 bands, k·p interpolation between the k-points): 84 s on 4 vCPUs (AMD EPYC)."]}}